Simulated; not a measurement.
{"formula": "Sr(NO3)2", "space_group": "Pa-3", "property": "elastic stiffness", "method": {"name": "r²SCAN, from the stresses under strains of about 1% with the atoms relaxed, at 0 K", "program": "dft", "known_error": "In our tests of r²SCAN on semiconductors and insulators without moments, the bulk modulus was typically 6% from the measured one (167 crystals), and the shear modulus 4%, mostly too high (57)."}, "notes": ["The constants are the independent ones, in Voigt's notation.", "The first three moduli are a polycrystal's, as Hill's means of Reuss's and Voigt's bounds, and they give the sound speeds and the Debye temperature. The hydrostatic bulk modulus is a single crystal's, in the limit of zero pressure. The minimum conductivity is Cahill's estimate of what vibrations alone would carry in the same solid fully disordered, at high temperature, and isn't the crystal's.", "An elastically stable crystal can still have unstable vibrations.", "The remaining notes are on the crystal's structure and ground state.", "The gap in r²SCAN is typically 20 to 30% too narrow, by our tests."], "structure": {"cell": {"a": 7.768}, "sites": [["Sr", "4a", 0, 0, 0], ["N", "8c", 0.3411, 0.3411, 0.3411], ["O", "24d", 0.0275, 0.7298, 0.7805]], "relaxed_in": "r²SCAN", "starting_structure": "a measured one from the Crystallography Open Database"}, "values": {"bulk_modulus_GPa": 37.2, "shear_modulus_GPa": 14.0, "young_modulus_GPa": 37.2, "poisson_ratio": 0.33, "elastically_stable": true, "elastic_constants_GPa": {"C11": 48.5, "C12": 31.5, "C44": 19.5}, "density_g_per_cm3": 3.0, "hydrostatic_bulk_modulus_GPa": 37.2, "bulk_modulus_bounds_GPa": [37.2, 37.2], "shear_modulus_bounds_GPa": [12.8, 15.1], "universal_anisotropy_index": 0.9, "bulk_over_shear_modulus": 2.66, "young_moduli_along_x_y_z_GPa": [23.7, 23.7, 23.7], "linear_compressibilities_along_x_y_z_per_TPa": [8.97, 8.97, 8.97], "longitudinal_sound_speed_km_per_s": 4.31, "transverse_sound_speed_km_per_s": 2.16, "mean_sound_speed_km_per_s": 2.42, "debye_temperature_K": 306, "minimum_lattice_thermal_conductivity_W_per_m_K": 0.87}, "measured": ["The measured bulk modulus is 33.7 GPa, at 293 K (quoted by Gjoderum-Symons, thesis, 2019).", "The measured elastic constants are C₁₁ = 42.5 GPa, C₁₂ = 29.2 GPa and C₄₄ = 15.9 GPa, at 293 K (quoted by Gjoderum-Symons, thesis, 2019).", "Crystals usually soften as they warm, so a modulus that is measured at room temperature tends to lie below the true one at 0 K.", "Measured: C11 42.55 GPa (293 K, ultrasonic).", "Measured: C11 42.55 GPa (cubic, single crystal, 293 K).", "Measured: C12 29.46 GPa (298 K).", "Measured: C12 29.21 GPa (293 K, ultrasonic).", "Measured: C44 14.6 GPa (single crystal, 293 K, ultrasonic).", "Measured: C44 15.9 GPa (cubic, single crystal, 293 K).", "Measured: Debye temperature 142 K (single crystal, from elastic constants, counted per formula unit not per atom).", "Measured: Debye temperature 211 K (from elastic constants, NO3 counted as one unit).", "Measured: Poisson's ratio 0.347 (293 K, Hill average of single-crystal elastic constants).", "Measured: Poisson's ratio 0.302 (298 K, Hill average of single-crystal elastic constants).", "Measured: Young's modulus 36 GPa (298 K, Hill average of single-crystal elastic constants).", "Measured: density 2.989 g/cm³ (cubic, single crystal, 293 K).", "Measured: density 2.986 g/cm³ (cubic, directly measured density).", "Measured: density 2.99 g/cm³ (288 to 298 K).", "Measured: longitudinal speed of sound 4.047 km/s (293 K, Hill average of single-crystal elastic constants).", "Measured: longitudinal speed of sound 4.04 km/s (298 K, Hill average of single-crystal elastic constants).", "Measured: shear modulus 11.5 GPa (293 K, Hill average of single-crystal elastic constants).", "Measured: shear modulus 13.8 GPa (298 K, Hill average of single-crystal elastic constants).", "Measured: transverse speed of sound 2.152 km/s (298 K, Hill average of single-crystal elastic constants)."], "ground_state": {"method": "r²SCAN", "program": "dft", "energy_above_hull_meV_per_atom": 0, "magnetic_order": "none"}, "run_times": {"this_property": ["r²SCAN relaxation in a fixed cell for the elastic constants, 3 runs (36 atoms, 54 k-points): from 14 s (3 steps) to 91 s (6 steps) on 16 vCPUs, summing to 2.7 min."]}}